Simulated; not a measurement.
{"series": "On α-AlF₃(01-12) at its sixfold site, a reagent hands one Cl to one Al atom that has 2 already, and leaves with one of the surface's halogen atoms", "what_changes": "the reagent", "about": "These values are gathered from the members' own records, and the series may have further members that aren't given here. A pair of members is compared in the methods that have both. The methods disagree on it if two put it in opposite orders, each by more than any stated margin, and it's otherwise too close to tell if one is within that margin. Signs are counted likewise. A percentage is null where the mean size is within the margin. Agreement between methods doesn't show that they're right.", "quantities": [{"quantity": "the adsorption energy, in eV", "methods_and_checks": ["A model of a step in thermal atomic layer etching. Materials and reagents are varied systematically, so this pair needn't be a known or workable etch. A star marks what is bound to the surface. Each gas is the one written molecule, though some would condense or form dimers, as those of Al and Ga do strongly. Plane-wave PAW DFT on slabs in the DFT code, with no zero-point terms. A learned potential proposed the structures, r²SCAN+rVV10 converged them, and any other method is a single point on those. This sort missed our check against the temperatures at which chlorosilanes begin to exchange Cl for F on fluoride powders, which tests only an order. Over 14 cases, the path's highest point over the free reagent in r²SCAN+rVV10 put 16 of 22 like pairs (73%) in the measured order, where the mark was 75% and chance gives 50%. No other reagent or sort of surface was tested. Si(CH₃)₄, which doesn't react, lay above SiCl₄ on 5 of the 5 fluorides that have both values, where the mark was 5 of 6. No single step's measured barrier was found. RPBE has no dispersion term, so can put a state that dispersion binds, as it does a large adsorbed molecule, far too high. The methods' agreement is therefore also counted without it. A search with twice the effort and another seed led DFT to a highest saddle or a product over 0.1 eV lower in 8 of 28 repeated cases (by up to 1.19 eV), and to another sort of outcome in 3. On bare oxides alone, it found a lower one in 4 of 7. "], "members": [{"member": "AlCl(CH₃)₂", "note": "F* + AlCl(CH₃)₂ → Cl* + AlF(CH₃)₂. The gas is bound as an adduct, by its Al to the surface's F. Once the gas had left, the ligand moved to another atom. The forms with several ligands are from one search alone. Its starting surface may be metastable.", "r²SCAN+rVV10": -2.28, "HSE06-D3(BJ)": -2.21, "rev-vdW-DF2": -1.96, "RPBE": -0.98, "ωB97M-V": -2.23}, {"member": "BCl₃", "note": "F* + BCl₃ → Cl* + BFCl₂. The gas is bound as an adduct, by its B to the surface's F. The forms with several ligands are from one search alone. Its starting surface may be metastable. Its own record lists a doubt.", "r²SCAN+rVV10": -1.1, "HSE06-D3(BJ)": -1.03, "rev-vdW-DF2": -0.84, "RPBE": 0.17, "ωB97M-V": -1.11}, {"member": "SiCl₄", "note": "F* + SiCl₄ → Cl* + SiFCl₃. Once the gas had left, the ligand moved to another atom. The forms with several ligands are from one search alone. Its starting surface may be metastable. Its own record lists a doubt.", "r²SCAN+rVV10": -0.67, "HSE06-D3(BJ)": -0.65, "rev-vdW-DF2": -0.5, "RPBE": 0.41, "ωB97M-V": -0.67}, {"member": "TiCl₄", "note": "F* + TiCl₄ → Cl* + TiFCl₃. The gas is bound as an adduct, by its Ti to the surface's F. Once the gas had left, the ligand moved to another atom. The forms with several ligands are from one search alone. Its starting surface may be metastable.", "r²SCAN+rVV10": -1.61, "HSE06-D3(BJ)": -1.49, "rev-vdW-DF2": -1.22, "RPBE": 0.12, "ωB97M-V": -1.55}], "agreement": {"margin": 0.03, "all methods but RPBE": {"on_each_member's_sign": {"agree": 4, "disagree": 0}, "on_each_pair's_order": {"agree": 6, "disagree": 0}}, "all methods": {"on_each_member's_sign": {"agree": 1, "disagree": 3}, "on_each_pair's_order": {"agree": 6, "disagree": 0}}, "HSE06-D3(BJ) against r²SCAN+rVV10": {"on_each_member's_sign": {"agree": 4, "disagree": 0}, "on_each_pair's_order": {"agree": 6, "disagree": 0}, "mean_difference": 0.07, "mean_absolute_difference_as_percent_of_the_mean_size": 4.9, "mean_absolute_difference_in_changes_between_members_as_percent_of_their_mean_size": 5.6}, "rev-vdW-DF2 against r²SCAN+rVV10": {"on_each_member's_sign": {"agree": 4, "disagree": 0}, "on_each_pair's_order": {"agree": 6, "disagree": 0}, "mean_difference": 0.285, "mean_absolute_difference_as_percent_of_the_mean_size": 20.1, "mean_absolute_difference_in_changes_between_members_as_percent_of_their_mean_size": 13.5}, "ωB97M-V against r²SCAN+rVV10": {"on_each_member's_sign": {"agree": 4, "disagree": 0}, "on_each_pair's_order": {"agree": 6, "disagree": 0}, "mean_difference": 0.025, "mean_absolute_difference_as_percent_of_the_mean_size": 2.1, "mean_absolute_difference_in_changes_between_members_as_percent_of_their_mean_size": 4.9}, "RPBE against r²SCAN+rVV10": {"on_each_member's_sign": {"agree": 1, "disagree": 3}, "on_each_pair's_order": {"agree": 6, "disagree": 0}, "mean_difference": 1.34, "mean_absolute_difference_as_percent_of_the_mean_size": 95.1, "mean_absolute_difference_in_changes_between_members_as_percent_of_their_mean_size": 37.1}}}, {"quantity": "the reaction energy, in eV", "methods_and_checks": ["A model of a step in thermal atomic layer etching. Materials and reagents are varied systematically, so this pair needn't be a known or workable etch. A star marks what is bound to the surface. Each gas is the one written molecule, though some would condense or form dimers, as those of Al and Ga do strongly. Plane-wave PAW DFT on slabs in the DFT code, with no zero-point terms. A learned potential proposed the structures, r²SCAN+rVV10 converged them, and any other method is a single point on those. This sort missed our check against the temperatures at which chlorosilanes begin to exchange Cl for F on fluoride powders, which tests only an order. Over 14 cases, the path's highest point over the free reagent in r²SCAN+rVV10 put 16 of 22 like pairs (73%) in the measured order, where the mark was 75% and chance gives 50%. No other reagent or sort of surface was tested. Si(CH₃)₄, which doesn't react, lay above SiCl₄ on 5 of the 5 fluorides that have both values, where the mark was 5 of 6. No single step's measured barrier was found. RPBE has no dispersion term, so can put a state that dispersion binds, as it does a large adsorbed molecule, far too high. The methods' agreement is therefore also counted without it. A search with twice the effort and another seed led DFT to a highest saddle or a product over 0.1 eV lower in 8 of 28 repeated cases (by up to 1.19 eV), and to another sort of outcome in 3. On bare oxides alone, it found a lower one in 4 of 7. "], "members": [{"member": "AlCl(CH₃)₂", "note": "F* + AlCl(CH₃)₂ → Cl* + AlF(CH₃)₂. Once the gas had left, the ligand moved to another atom. A first search with the ligand held on the reacting atom put it 1.0 eV higher in r²SCAN+rVV10. The forms with several ligands are from one search alone. Its starting surface may be metastable.", "r²SCAN+rVV10": 0.15, "HSE06-D3(BJ)": 0.11, "rev-vdW-DF2": 0.12, "RPBE": 0.24, "ωB97M-V": 0.1}, {"member": "BCl₃", "note": "F* + BCl₃ → Cl* + BFCl₂. The forms with several ligands are from one search alone. Its starting surface may be metastable. The surface after is in the lowest form that was found with the ligand on that atom, and not the path's own. In that form, 1 Cl lies under the surface, and no way there was calculated. So that state's energy isn't that of binding on top. Its own record lists a doubt. ", "r²SCAN+rVV10": 0.73, "rev-vdW-DF2": 0.61, "RPBE": 0.51, "HSE06-D3(BJ)": 0.52, "ωB97M-V": 0.62}, {"member": "SiCl₄", "note": "F* + SiCl₄ → Cl* + SiFCl₃. Once the gas had left, the ligand moved to another atom. A first search with the ligand held on the reacting atom put it 0.3 eV higher in r²SCAN+rVV10. The forms with several ligands are from one search alone. Its starting surface may be metastable. Its own record lists a doubt. ", "r²SCAN+rVV10": 0.49, "HSE06-D3(BJ)": 0.49, "rev-vdW-DF2": 0.54, "RPBE": 0.7, "ωB97M-V": 0.46}, {"member": "TiCl₄", "note": "F* + TiCl₄ → Cl* + TiFCl₃. Once the gas had left, the ligand moved to another atom. A first search with the ligand held on the reacting atom put it 1.0 eV higher in r²SCAN+rVV10. The forms with several ligands are from one search alone. Its starting surface may be metastable.", "r²SCAN+rVV10": 0.15, "HSE06-D3(BJ)": 0.12, "rev-vdW-DF2": 0.15, "RPBE": 0.2, "ωB97M-V": 0.08}], "agreement": {"margin": 0.03, "all methods but RPBE": {"on_each_member's_sign": {"agree": 4, "disagree": 0}, "on_each_pair's_order": {"agree": 4, "disagree": 0, "too_close_to_tell": 2}}, "all methods": {"on_each_member's_sign": {"agree": 4, "disagree": 0}, "on_each_pair's_order": {"agree": 4, "disagree": 1, "too_close_to_tell": 1}}, "HSE06-D3(BJ) against r²SCAN+rVV10": {"on_each_member's_sign": {"agree": 4, "disagree": 0}, "on_each_pair's_order": {"agree": 4, "disagree": 0, "too_close_to_tell": 2}, "mean_difference": -0.07, "mean_absolute_difference_as_percent_of_the_mean_size": 18.4, "mean_absolute_difference_in_changes_between_members_as_percent_of_their_mean_size": 30.8}, "rev-vdW-DF2 against r²SCAN+rVV10": {"on_each_member's_sign": {"agree": 4, "disagree": 0}, "on_each_pair's_order": {"agree": 5, "disagree": 0, "too_close_to_tell": 1}, "mean_difference": -0.025, "mean_absolute_difference_as_percent_of_the_mean_size": 13.2, "mean_absolute_difference_in_changes_between_members_as_percent_of_their_mean_size": 26.0}, "ωB97M-V against r²SCAN+rVV10": {"on_each_member's_sign": {"agree": 4, "disagree": 0}, "on_each_pair's_order": {"agree": 5, "disagree": 0, "too_close_to_tell": 1}, "mean_difference": -0.065, "mean_absolute_difference_as_percent_of_the_mean_size": 17.1, "mean_absolute_difference_in_changes_between_members_as_percent_of_their_mean_size": 12.5}, "RPBE against r²SCAN+rVV10": {"on_each_member's_sign": {"agree": 4, "disagree": 0}, "on_each_pair's_order": {"agree": 4, "disagree": 1, "too_close_to_tell": 1}, "mean_difference": 0.0325, "mean_absolute_difference_as_percent_of_the_mean_size": 37.5, "mean_absolute_difference_in_changes_between_members_as_percent_of_their_mean_size": 63.9}}}]}